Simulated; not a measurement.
{"formula": "As2Se3", "space_group": "C2/m", "property": "a dopant's or impurity's charge states, levels and formation energy", "of": {"defect": "Na on As's site", "site": ["As", "4i", 0.1153, 0, 0.4327]}, "series": ["Guests on As's site in As2Se3 (C2/m)", "Na on As's site in different crystals"], "results": {"r²SCAN+rVV10": {"method": {"name": "r²SCAN+rVV10 supercell at one k-point, searched from several starting structures in PBEsol, corrected for its size, and set against HSE06's band edges, with the energies of the states that are stable or nearly so from a larger supercell of 100 atoms at four k-points", "program": "VASP 6.6.1 for the supercells and the alignment of the band edges, and our DFT code for the host's permittivities, gap in HSE06 and competing phases, with our own scripts for the search, the relaxations and the size correction", "known_error": "As it's run here, against 16 measured levels of s and p elements on a site (12 in Si or Ge), this method was 0.09 eV off on average, or 7% of the gap (34% at worst), where guessing mid-gap is 31% off. That passed our mark. It gave no value for 2 more. For impurities of all sorts it missed our pass mark in Ge, since it lacked over a fifth of the levels and it often mistook the change from one guest to another: 29 levels were 24% of the gap off on average, and mostly too high. The tests of the method as it's run here weren't blind: the calculation, and our rules for which values count, were refined after results on those cases had been seen, though nothing was fitted to them. Formation energies were checked only for 8 interstitial 3d metals in Si, and were 0.43 eV (16%) from measured ones on average, and mostly too low.", "formation_energies": "They are VASP's, all raised by 0.02 eV, which is our DFT code's difference from it on single points at a charge of −2, each with its own elements. That is because VASP's PAW files here are lighter."}, "values": {"host_band_gap_in_HSE06_eV": 1.06, "stable_charges": [0, -2], "further_charges_may_be_stable": true, "transition_levels": [{"charges": "0/-2", "above_valence_band_eV": 0.21, "below_conduction_band_eV": 0.85}], "formation_energy_with_fermi_level_at_valence_band_top_eV": {"0": 0.93, "-2": 1.35}, "formation_energy_with_fermi_level_in_mid_gap_eV": 0.29, "growth_for_these_energies": {"favours_the_defect": "most", "chemical_potentials_from_elements_at_0_K_eV": {"Na": -2.25, "As": -0.31}, "in_equilibrium_with": ["elemental Se", "solid NaAsSe₂ from the Materials Project"]}}, "bader_charges": {"method": "Bader's partition of r²SCAN+rVV10's density in our DFT code, on VASP's structures and spins, in units of e. They are usually much smaller than formal charges.", "by_the_cell's_charge": {"0": {"guest": 0.85, "atom_that_it_replaces": 0.54, "nearest_neighbours": [{"element": "As", "count": 1, "mean_charge": 0.5, "in_the_perfect_crystal": 0.54}, {"element": "Se", "count": 6, "mean_charge": -0.49, "in_the_perfect_crystal": -0.39}]}, "−2": {"guest": 0.84, "atom_that_it_replaces": 0.54, "nearest_neighbours": [{"element": "As", "count": 1, "mean_charge": 0.5, "in_the_perfect_crystal": 0.54}, {"element": "Se", "count": 7, "mean_charge": -0.54, "in_the_perfect_crystal": -0.39}]}}}, "second_code": {"method": "Our DFT code repeated the stable states in r²SCAN+rVV10 as single points on VASP's structures and spins, with its own PAW files and its own energies of the elements. It then searched each for a lower electronic state, with the spin free and the atoms held. The structures, the band edges, any change in a larger supercell and any hydrogen-like estimate are taken from the first calculation, so those aren't checked.", "levels_above_valence_band": {"(0/−2)": {"VASP_eV": 0.21, "dft_eV": 0.21, "difference_as_percent_of_the_gap": 0.0}}, "formation_energy_from_the_elements_in_mid_gap": {"VASP_eV": -1.69, "dft_eV": -1.67, "difference_as_percent": 1.2}, "search_by_charge": {"0": "It found no state more than 0.05 eV lower.", "−2": "It found no state more than 0.05 eV lower."}}}, "HSE06": {"method": {"name": "HSE06 supercell at one k-point, with the atoms relaxed from where r²SCAN+rVV10 left them after a search in PBEsol, and also from where the other hybrid did, and corrected for its size, with r²SCAN+rVV10's changes of energy in a larger supercell of 100 atoms at four k-points", "program": "Our DFT code, after the semilocal runs in VASP 6.6.1, with our own scripts for the search, the relaxations and the size correction", "known_error": "As it's run here, against 18 measured levels of s and p elements on a site (13 in Si or Ge), this method was 0.08 eV off on average, or 9% of the gap (36% at worst), and mostly too high, where guessing mid-gap is 32% off. That passed our mark. For impurities of all sorts it missed our pass mark in Ge, since it lacked over a fifth of the levels and it often mistook the change from one guest to another: 30 levels were 24% of the gap off on average, and mostly too high. The tests of the method as it's run here weren't blind: the calculation, and our rules for which values count, were refined after results on those cases had been seen, though nothing was fitted to them."}, "values": {"host_band_gap_eV": 1.02, "stable_charges": [0, -2], "further_charges_may_be_stable": true, "transition_levels": [{"charges": "0/-2", "above_valence_band_eV": 0.38, "below_conduction_band_eV": 0.64}]}}, "DD-RSH-CAM": {"method": {"name": "DD-RSH-CAM supercell at one k-point, with the atoms relaxed from where r²SCAN+rVV10 left them after a search in PBEsol, and also from where the other hybrid did, and corrected for its size, with r²SCAN+rVV10's changes of energy in a larger supercell of 100 atoms at four k-points", "program": "Our DFT code, after the semilocal runs in VASP 6.6.1, with our own scripts for the search, the relaxations and the size correction", "known_error": "As it's run here, against 16 measured levels of s and p elements on a site (13 in Si or Ge), this method was 0.10 eV off on average, or 10% of the gap (42% at worst), and mostly too high, where guessing mid-gap is 31% off. That passed our mark. It gave no value for 2 more. For impurities of all sorts it missed our pass mark in Ge, since it lacked over a fifth of the levels and it often mistook the change from one guest to another: 30 levels were 23% of the gap off on average, and mostly too high. The tests of the method as it's run here weren't blind: the calculation, and our rules for which values count, were refined after results on those cases had been seen, though nothing was fitted to them."}, "values": {"host_band_gap_eV": 0.94, "stable_charges": [0, -2], "further_charges_may_be_stable": true, "transition_levels": [{"charges": "0/-2", "above_valence_band_eV": 0.2, "below_conduction_band_eV": 0.73}]}}}, "agreement": "The functionals r²SCAN+rVV10, HSE06 and DD-RSH-CAM agree that this defect can turn negative (an acceptor level), and that it is stable at a charge of 0 and −2. A level counts here however deep it is, and needn't dope the crystal. Further charges may be stable in each. The one level that can be compared is (0/−2): r²SCAN+rVV10, HSE06 and DD-RSH-CAM put it 20%, 37% and 21% of the way up their gaps, and differ by 17% of the gap. These results aren't independent: the hybrids start from r²SCAN+rVV10's structures and spins, or from each other's, and try no other charge, and r²SCAN+rVV10 takes HSE06's band edges.", "formation_energy_from_the_elements_in_mid_gap": {"about": "The guest comes from its element at 0 K, and any atom that it replaces returns to its own, so no compound limits their chemical potentials. The Fermi level is in the middle of HSE06's gap, and each method has its own lowest charge there. The elements have r²SCAN's structures and magnetic orders in each method, but for weak moments and moves worth under 0.05 eV, and any change that r²SCAN found in a larger supercell is added in each. Unless it's noted otherwise, the r²SCAN and rev-vdW-DF2 values are VASP's, shifted by our DFT code's difference from it on single points in r²SCAN. The HSE06 value comes from the same code and supercells as its levels, with no dispersion forces. The rev-vdW-DF2 value comes from single points in VASP on r²SCAN's structures and spins, at each charge within 0.5 eV of the lowest in r²SCAN. HSE06's and rev-vdW-DF2's formation energies haven't been checked against measurements.", "r²SCAN+rVV10": {"program": "VASP, shifted towards our DFT code", "charge": -2, "energy_eV": -1.67}, "HSE06": {"program": "our DFT code", "charge": -2, "energy_eV": -1.53, "by_charge_with_fermi_level_at_valence_band_top_eV": {"0": -1.27, "−2": -0.51}}, "rev-vdW-DF2": {"program": "VASP, shifted towards our DFT code", "charge": -2, "energy_eV": -1.0}, "agreement": {"on_the_sign": "they agree", "spread_eV": 0.67, "spread_as_percent_of_the_mean_size": 48}}, "explaining_quantities": {"about": "These are for the first supercell, and the charges that came out stable, except those whose energy is only an estimate. Each functional relaxes from the last one's structure, and stops once it's predicted to gain under 8 meV more (16 in r²SCAN, after its first step), so distances may be a few hundredths of an Å off its own minimum, or still the last one's. One k-point can split bonds that should be equal, by as much as 6% for a soft centre in a narrow gap, and so a splitting of that size doesn't show a real distortion. A guest's move off its site may be false too. Orbitals are Kohn–Sham ones at the supercell's one k-point, which misses the band edges, and count from that functional's own valence-band top with no correction for the cell's charge, so they aren't transition levels. The nearest atoms needn't all be bonded.", "host_band_edges_on_r²SCAN+rVV10's_structure_with_the_mean_potentials_aligned": {"r²SCAN+rVV10": {"valence_band_top_eV": 0.0, "conduction_band_bottom_eV": 0.74}, "HSE06": {"valence_band_top_eV": -0.15, "conduction_band_bottom_eV": 0.91}}, "host_static_permittivity_in_r²SCAN_principal_values": [13.2, 77.5, 100.7], "r²SCAN+rVV10": {"moments_and_shares": "within VASP's atomic spheres", "nearest_atoms_of_the_replaced_atom_Å": {"Se": [2.4, 2.51, 2.51]}, "by_charge": {"0": {"nearest_atoms_Å": {"Se": [2.93, 2.93, 2.95, 2.96, 3.4, 3.41], "As": [3.21]}, "guest_off_its_site_Å": 0.64, "largest_move_of_a_host_atom_Å": 1.34, "the_cell's_moment_μB": 0, "highest_filled_orbital": {"eV": -0.13, "percent_on_the_guest": 0}, "lowest_empty_orbital": {"eV": 1.06, "percent_on_the_guest": 0}}, "-2": {"nearest_atoms_Å": {"Se": [2.88, 2.94, 2.94, 2.95, 2.95, 3.38, 3.39], "As": [3.22]}, "guest_off_its_site_Å": 0.63, "largest_move_of_a_host_atom_Å": 0.3, "the_cell's_moment_μB": 0, "highest_filled_orbital": {"eV": -0.12, "percent_on_the_guest": 0}, "lowest_empty_orbital": {"eV": 1.16, "percent_on_the_guest": 0}}}}, "HSE06": {"moments_and_shares": "Hirshfeld's and Voronoi's, in our DFT code", "nearest_atoms_of_the_replaced_atom_Å": {"Se": [2.38, 2.49, 2.49]}, "by_charge": {"0": {"nearest_atoms_Å": {"Se": [2.89, 2.9, 2.93, 2.95, 3.23, 3.47], "As": [3.26]}, "guest_off_its_site_Å": 0.64, "largest_move_of_a_host_atom_Å": 1.3, "the_cell's_moment_μB": 0, "highest_filled_orbital": {"eV": -0.2, "percent_on_the_guest": 0}, "lowest_empty_orbital": {"eV": 1.63, "percent_on_the_guest": 1}}, "-2": {"nearest_atoms_Å": {"Se": [2.89, 2.93, 2.93, 2.97, 2.97, 3.38, 3.38], "As": [3.24]}, "guest_off_its_site_Å": 0.64, "largest_move_of_a_host_atom_Å": 0.34, "the_cell's_moment_μB": 0, "highest_filled_orbital": {"eV": -0.16, "percent_on_the_guest": 0}, "lowest_empty_orbital": {"eV": 1.51, "percent_on_the_guest": 1}}}}, "DD-RSH-CAM": {"moments_and_shares": "Hirshfeld's and Voronoi's, in our DFT code", "nearest_atoms_of_the_replaced_atom_Å": {"Se": [2.39, 2.5, 2.5]}, "by_charge": {"0": {"nearest_atoms_Å": {"Se": [2.92, 2.92, 2.95, 2.95, 3.45, 3.45], "As": [3.26]}, "guest_off_its_site_Å": 0.58, "largest_move_of_a_host_atom_Å": 1.35, "the_cell's_moment_μB": 0, "highest_filled_orbital": {"eV": -0.17, "percent_on_the_guest": 1}, "lowest_empty_orbital": {"eV": 1.35, "percent_on_the_guest": 1}}, "-2": {"nearest_atoms_Å": {"Se": [2.9, 2.94, 2.94, 2.97, 2.97, 3.4, 3.4], "As": [3.26]}, "guest_off_its_site_Å": 0.61, "largest_move_of_a_host_atom_Å": 0.32, "the_cell's_moment_μB": 0, "highest_filled_orbital": {"eV": -0.15, "percent_on_the_guest": 0}, "lowest_empty_orbital": {"eV": 1.43, "percent_on_the_guest": 1}}}}}, "structure": {"host": {"relaxed_in": "r²SCAN+rVV10", "relaxed_by": "our DFT code", "cell": {"a": 13.681, "b": 3.733, "c": 9.505, "beta": 94.74}, "sites": [["As", "4i", 0.1153, 0, 0.4327], ["As", "4i", 0.2954, 0, 0.8623], ["Se", "4i", 0.131, 0, 0.966], ["Se", "4i", 0.2728, 0, 0.3345], ["Se", "4i", 0.4666, 0, 0.7111]], "starting_structure": "a measured one from the Crystallography Open Database"}, "defect_in_r²SCAN+rVV10": {"supercell_vectors_Å": [[-0.808, 0.0, 9.471], [6.841, -9.333, 0.016], [6.841, 9.333, 0.016]], "the_16_nearest_atoms_from_the_guest_by_charge_Å": {"0": [["Se", -0.84, 1.91, -2.05], ["Se", -0.85, -1.91, -2.05], ["Se", 1.74, 1.84, 1.5], ["Se", 1.73, -1.86, 1.51], ["As", -3.14, 0.0, 0.67], ["Se", -2.04, -1.83, 2.01], ["Se", -2.04, 1.84, 2.01], ["As", 0.03, 3.63, -0.69], ["As", 0.02, -3.63, -0.7], ["Se", 3.78, 0.01, -1.51], ["As", 1.55, -1.84, -3.37], ["As", 1.56, 1.84, -3.37], ["As", 2.36, -0.01, 3.47], ["Se", 0.0, 0.0, 4.36], ["As", 4.01, 1.81, 0.75], ["As", 4.01, -1.83, 0.76]], "-2": [["Se", 2.43, 0.0, -1.55], ["Se", -0.83, -2.01, -1.98], ["Se", -0.83, 2.01, -1.98], ["Se", 1.55, -1.89, 1.65], ["Se", 1.55, 1.89, 1.65], ["As", -3.16, 0.0, 0.64], ["Se", -2.01, -1.85, 2.0], ["Se", -2.01, 1.85, 2.0], ["As", 0.07, -3.75, -0.65], ["As", 0.07, 3.76, -0.65], ["As", 1.6, -1.75, -3.09], ["As", 1.6, 1.76, -3.09], ["As", 3.79, -1.86, 0.76], ["As", 3.79, 1.86, 0.76], ["As", 2.28, 0.0, 3.66], ["Se", -0.04, 0.0, 4.6]]}}}, "notes": {"on all the methods": ["Charges from 0 to −2 were calculated, in a supercell of 50 atoms whose images lie 9.5 Å apart. There, at one mean-value k-point, away from Γ, VASP relaxed 51 defect structures with PBEsol, and then, with r²SCAN+rVV10, the best at each charge that the defect held. A relaxation stops, often at its first step in the second functional, once it is predicted to gain under 4 meV more in the first or 8 meV in the second (16 after its first step), and that gain is counted. One that runs out of steps may have up to 50 meV left. The size correction (after Kumagai and Oba) uses a static permittivity of 13 to 101 by axis. Of the structures in PBEsol, 16 began from random distortions on the reported site, at charges of 0 and −2, and eight of these came to no usable end. Where PBEsol left other forms near the best there, the lowest few were relaxed in r²SCAN+rVV10 too. Last, one in PBEsol began from the best structure of a nearby charge. That stage, with its finds carried to nearby charges, lowered the first supercell's own state by 0.46 eV at 0. Since the first supercell's size can decide between close structures, one more of them, at a charge of 0, was relaxed in r²SCAN+rVV10 in a larger one too. No clearly lower state came of that. Each of two sites of As had its own search through the charges. The numbers here are for the site As1, on which the defect costs least in r²SCAN+rVV10, to within 0.05 eV, at a charge of −2.", "No run was made at a positive charge, since the search stops where PBEsol shows no level of the defect's own for more holes, so such a state isn't ruled out.", "The levels on the other site are only for information, and are from r²SCAN+rVV10's energies in the first supercell, counted from HSE06's valence-band top. On As2 it costs 0.11 eV more in mid-gap, and has (0/−1) shallow, under 0.01 eV from the valence-band top by a hydrogen-like model; (−1/−2) shallow, about 0.014 eV from the valence-band top by a hydrogen-like model.", "This Na has no valence electron left to give once the defect's charge is −2, so at 0 the further holes are on the host's atoms.", "Only the nearest neighbours are listed, so longer bonds may be left out.", "An element's sites are numbered in the order in which the structure lists them.", "Every value leaves out spin–orbit coupling, which in r²SCAN+rVV10 hardly changes the host's gap.", "The host was relaxed with its symmetry kept. On a coarser k-mesh that both codes took, VASP's gap with the supercell's PAW files differs from our DFT code's in HSE06 by −0.013 eV (−1.2%), and in DD-RSH-CAM by +0.009 eV (+0.9%).", "DD-RSH-CAM's share of exact exchange comes from the electronic permittivity in r²SCAN, and wasn't made self-consistent. Fitted to the screening in the random-phase approximation on r²SCAN's bands, its inverse range is 1.22 Å⁻¹.", "The search can still miss a lower structure. In 91 settled defects of a random sample, twelve further random starting structures at each charge that they held lowered the least energy at some Fermi level by over 0.1 eV in 11, in r²SCAN's first supercell. The median of those falls was 0.4 eV (17% of the gap), and the largest 1.9 eV. Counting unstable charges too, 27 of 424 states fell by over 0.1 eV. This record's values include no such further random structures.", "At a charge of 0, the stage with random starts replaced the search's earlier state, for a gain of under 0.5 eV. That earlier state may not have gone on to any larger supercell or hybrid, where it could be the lower. ", "To scale any error here, 0.1 eV is 9.4% of this crystal's gap in HSE06. The tests and other runs of ours that the methods' notes cite mostly used earlier builds of the programs."], "on r²SCAN+rVV10": ["Aligned by the mean electrostatic potential, HSE06's valence-band top lies 0.15 eV below r²SCAN+rVV10's, and its conduction-band bottom 0.17 eV above r²SCAN+rVV10's, whose gap is 0.74 eV with the supercell's settings. Unless it is said below, a deep level stays put while those edges move, so its depth changes by that edge's shift.", "With r²SCAN+rVV10, VASP also relaxed the states that are stable or nearly so in a larger supercell, of 100 atoms whose images lie 13.7 Å apart, and corrected them likewise. That changed their energies by +0.13 eV at 0 and +0.16 eV at −2. In that cell they and the perfect crystal were last relaxed with four k-points in place of one, which by itself changed their energies by up to 0.02 eV. The results include those changes, while the structures are the first cell's. Any other charge takes the change of the nearest one that was repeated. Counting from the valence-band top, the first cell alone gave (0/−2) at 0.19 eV. A still larger cell might move the formation energy by up to as much again, either way.", "The level (0/−2) takes more than one electron at once (negative U), and there the charge −1 lies 0.19 eV higher by a hydrogen-like estimate.", "At a charge of −2, it has 7 Se at 2.88 to 3.39 Å and 1 As at 3.22 Å, where As had 3 Se at 2.42 to 2.52 Å, and lies 0.6 Å off the site. At a charge of 0, it has 6 Se at 2.93 to 3.41 Å and 1 As at 3.21 Å, where As had 3 Se at 2.42 to 2.52 Å (of which 1 Se is now 4.07 Å away), and lies 0.6 Å off the site, and one Se atom has moved 1.3 Å away from the defect's site, and two Se have formed a bond of 2.33 Å.", "With the Fermi level less than 0.39 eV below the conduction-band bottom its energy is below zero, so it would form until it had pushed the Fermi level back.", "The supercell's shape and volume were held, and the strain around this Na reaches its images, so the formation energies may be too high or too low.", "The chemical potentials rest on energies at 0 K in r²SCAN+rVV10, by our DFT code, of the elements, the host and any competing phases, each relaxed within its symmetry and searched for lower magnetic states in small cells. Those phases were picked from lists of known and predicted crystals by earlier calculations and learned potentials' estimates, so one may have been missed. Unmeasured cells that seem to be only the host with a little of the guest weren't counted."], "on HSE06": ["Our DFT code then relaxed the perfect cell and three of the defect's structures in HSE06, on the same lattice but without dispersion forces. The perfect cell's atoms moved by up to 0.03 Å, which gained 0.09 eV, and the defect's structures were given the same moves beforehand. The valence-band top and the gap of 1.02 eV are HSE06's by our DFT code for the crystal's own cell, whose atoms were relaxed likewise, but on a k-mesh and with its symmetry kept. That narrowed the gap by 0.04 eV.", "At each structure's end our DFT code searched for a lower electronic state, with the net spin free. The atoms were held in that search, so it can miss a state that is lower only once they have moved. For the states that count it found none more than 0.03 eV lower.", "At a charge of 0 the defect was also relaxed from the structure and spin that it has in DD-RSH-CAM, which gave the state that counts, whose gain on relaxing is from there.", "With r²SCAN+rVV10, VASP also relaxed the states that are stable or nearly so in a larger supercell, of 100 atoms whose images lie 13.7 Å apart, and corrected them likewise. That changed their energies by +0.13 eV at 0 and +0.16 eV at −2. In that cell they and the perfect crystal were last relaxed with four k-points in place of one, which by itself changed their energies by up to 0.02 eV. HSE06 wasn't run in that cell, and its energies at those charges are given the same changes. Any other charge takes the change of the nearest one that was repeated.", "As the Fermi level rises through the gap, the defect's charge goes from 0 to −2. (0/−2) lies 0.38 eV above the valence-band top and 0.64 eV below the conduction-band bottom. It takes more than one electron at once (negative U), and there the charge −1 lies 0.37 eV higher by a hydrogen-like estimate. No positive state was found to be stable in the gap.", "Counting from the valence-band top, the study from r²SCAN+rVV10's energies, in HSE06's gap of 1.06 eV on r²SCAN's structure, has (0/−2) at 0.21 eV.", "At a charge of −2, it has 7 Se at 2.89 to 3.38 Å and 1 As at 3.24 Å, where As had 3 Se at 2.40 to 2.51 Å, and lies 0.6 Å off the site. At a charge of 0, it has 6 Se at 2.89 to 3.47 Å and 1 As at 3.26 Å, where As had 3 Se at 2.40 to 2.51 Å (of which 1 Se is now 3.91 Å away), and lies 0.6 Å off the site, and one Se atom has moved 1.3 Å away from the defect's site, and two Se have formed a bond of 2.37 Å.", "The defect's own relaxation in HSE06 gained 0.33 eV at 0 and 0.05 eV at −2."], "on DD-RSH-CAM": ["Our DFT code then relaxed the perfect cell and three of the defect's structures in DD-RSH-CAM, on the same lattice but without dispersion forces. The perfect cell's atoms moved by up to 0.02 Å, which gained 0.05 eV, and the defect's structures were given the same moves beforehand. The valence-band top and the gap of 0.94 eV are DD-RSH-CAM's by our DFT code for the crystal's own cell, whose atoms were relaxed likewise, but on a k-mesh and with its symmetry kept. That narrowed the gap by 0.02 eV. DD-RSH-CAM's share of exact exchange falls from 100% at short range to 6% at long range, which is the inverse of the crystal's electronic permittivity, and is half way between at 0.4 Å.", "At each structure's end our DFT code searched for a lower electronic state, with the net spin free. The atoms were held in that search, so it can miss a state that is lower only once they have moved. For the states that count it found none more than 0.03 eV lower.", "At a charge of 0 the defect was also relaxed from the structure and spin that it has in HSE06, which gave no clearly lower state that it holds tightly.", "With r²SCAN+rVV10, VASP also relaxed the states that are stable or nearly so in a larger supercell, of 100 atoms whose images lie 13.7 Å apart, and corrected them likewise. That changed their energies by +0.13 eV at 0 and +0.16 eV at −2. In that cell they and the perfect crystal were last relaxed with four k-points in place of one, which by itself changed their energies by up to 0.02 eV. DD-RSH-CAM wasn't run in that cell, and its energies at those charges are given the same changes. Any other charge takes the change of the nearest one that was repeated.", "As the Fermi level rises through the gap, the defect's charge goes from 0 to −2. (0/−2) lies 0.20 eV above the valence-band top and 0.73 eV below the conduction-band bottom. It takes more than one electron at once (negative U), and there the charge −1 lies 0.19 eV higher by a hydrogen-like estimate. No positive state was found to be stable in the gap.", "Counting from the valence-band top, the study from r²SCAN+rVV10's energies, in HSE06's gap of 1.1 eV, has (0/−2) at 0.21 eV. That puts (0/−2) 0.85 eV below HSE06's conduction-band bottom.", "At a charge of −2, it has 7 Se at 2.90 to 3.40 Å and 1 As at 3.26 Å, where As had 3 Se at 2.41 to 2.51 Å, and lies 0.6 Å off the site. At a charge of 0, it has 6 Se at 2.92 to 3.45 Å and 1 As at 3.26 Å, where As had 3 Se at 2.41 to 2.51 Å (of which 1 Se is now 4.04 Å away), and lies 0.6 Å off the site, and one Se atom has moved 1.4 Å away from the defect's site, and two Se have formed a bond of 2.33 Å.", "The defect's own relaxation in DD-RSH-CAM gained 0.04 eV at 0 and 0.03 eV at −2."]}, "run_times": ["HSE06 single point, with a search for lower states, in our DFT code (50 atoms): 281 s on 8 vCPUs (Intel Xeon).", "HSE06 relaxation, with a search for lower states, in our DFT code, 6 runs (50 atoms): 245 to 1,245 s each on 8 vCPUs (Intel Xeon).", "HSE06 band edges of the host in our DFT code (10 atoms): 22 s on 16 vCPUs (AMD EPYC).", "HSE06 relaxation of the host's own cell in our DFT code (10 atoms): 69 s on 8 vCPUs (AMD EPYC).", "HSE06 band edges of the host in our DFT code (10 atoms): 39 s on 8 vCPUs (AMD EPYC).", "DD-RSH-CAM single point, with a search for lower states, in our DFT code (50 atoms): 1,062 s on 8 vCPUs (Intel Xeon).", "DD-RSH-CAM relaxation, with a search for lower states, in our DFT code, 4 runs (50 atoms): 524 to 948 s each on 8 vCPUs (Intel Xeon).", "DD-RSH-CAM band edges of the host in our DFT code (10 atoms): 30 s on 16 vCPUs (AMD EPYC).", "DD-RSH-CAM relaxation of the host's own cell in our DFT code (10 atoms): 66 s on 8 vCPUs (AMD EPYC).", "DD-RSH-CAM band edges of the host in our DFT code (10 atoms): 181 s on 8 vCPUs (Intel Xeon).", "HSE06 single point of a reference in our DFT code, 2 runs (1 to 2 atoms): 14 to 28 s each on 8 vCPUs (AMD EPYC).", "r²SCAN+rVV10 single point, with a search for lower states, in our DFT code, 3 runs (50 atoms): 41 to 147 s each on 8 vCPUs (AMD EPYC, Intel Xeon).", "r²SCAN+rVV10 single point of a reference in our DFT code, 2 runs (1 to 2 atoms): 5 to 7 s each on 8 vCPUs (Intel Xeon)."]}